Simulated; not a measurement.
{"step": "SiF2CH3* → CH3* + SiF2*", "face": "Ti₅Si₃(0001)", "about": "Part of a network of reactions for the thermal atomic layer deposition of Ti5Si3 on itself. The slab was cut from the crystal at rev-vdW-DF2's lattice (a = 7.444, c = 5.105 Å), and is 7.7 Å thick, with its lowest 53% of atoms held and Si and Ti outermost. In rev-vdW-DF2 it had the lowest surface energy of 13 endings of 3 low-index faces that aren't polar, each in its smallest cell, at chemical potentials midway between those of the film's equilibria with its two neighbouring solids. It's a magnet in rev-vdW-DF2, with up to 0.3 μB on an atom, and the learned potentials that proposed its structures take no spin. In rev-vdW-DF2's tests of this slab with Cl, CO and an adatom, a finer k-mesh than the energies' moved an energy of adsorption by up to 0.005 eV (0.2%), and more held layers by 0.08 eV (3.8%), where the percentages are of those energies' mean size. The moments lie in the slab's held underside, and the calculated crystal has none. They vary by a few μB a cell with the method and the k-mesh, at little cost in energy. r²SCAN+rVV10 would make the clean slab a stronger magnet, and 10 meV an atom lower than without spin, but that state isn't used.", "method": "Plane-wave PAW DFT in our DFT code. rev-vdW-DF2 made the structures and vibrations, from starts that learned potentials proposed, and r²SCAN+rVV10, optB88-vdW and RPBE are single points on those structures. optB88-vdW is close kin to rev-vdW-DF2, so their agreement shows little, and RPBE has no dispersion, so it binds large fragments too weakly. A star marks what is adsorbed. Each fragment is alone in its cell on a clean face, where a film that grows is crowded and rough. Energies are electronic, with no zero-point energy unless they say so. The slab is Ti54Si36, with its lowest 48 atoms held, in a cell of 1.44 nm² by 25 Å, with a dipole correction. Its k-mesh is 2×2 shifted for structures and 3×3 shifted for energies, which are extrapolated from a Gaussian smearing of 0.2 eV. Each energy had a search for lower electronic states. rev-vdW-DF2's also tested for a magnet, and the other methods have spin only where it found one. Wavenumbers are with the slab held still, so by the reduced mass the stretch of a bond to one of its atoms is too low, by up to about half where that atom is much the lighter. Reactants and products are each at their lowest found, and apart, from runs that aren't among those timed here. Atoms count as bonded within 1.22 times the sum of their covalent radii plus 0.1 Å, and hollows of different stacking aren't told apart.", "search": "The learned potential PET-MAD began 18 scans and 40 guesses with the bonds half made, and refined the lowest, which it also tried at 24 other places. Another learned potential climbed from 32 copies of the lowest tops. DFT tried 3 of the lowest paths, and a lower one may exist. Moves between sites and conformers are taken to be faster than the step. One calculator jumped between all these structures, which is the likely cause of any warning on its trajectory's energy.", "known_errors": ["Against 15 barriers of small molecules on Ru, Rh, Ir and NiAl, derived from measurements (three are those of functionals that match molecular beams, one of them RPBE), the mean absolute error was 0.41 eV (46% of the mean size) in rev-vdW-DF2, 0.50 (55%) in r²SCAN+rVV10, 0.35 (39%) in optB88-vdW and 0.16 (18%) in RPBE. On average rev-vdW-DF2 put the 7 from the gas 0.56 eV (77%) too low, the 5 splittings on the surface 0.29 eV (31%) too low and the 3 recombinations 0.28 eV (22%) too high. In rev-vdW-DF2, 29 differences between them of over 0.2 eV (0.87 on average) were 58% off, and 86% had the right sign. So rev-vdW-DF2 missed our pass mark (0.2 eV and 25%, with differences under 50% off and 85% right in sign). RPBE met it. Trends between faces are barely tested. No measured case had a halogen, a precursor or a large ligand, or was on Mo or a silicide.", "A random 162 steps were searched again on PET-MAD alone, about three times as hard and from another seed. In rev-vdW-DF2 its top was over 0.1 eV lower (about 14% of a typical barrier) in 24, and that much higher in 11. Only 10 of the lower ones were converged saddles that lead to the products, and those were at most 0.5 eV lower.", "As a test of the program alone, VASP made r²SCAN+rVV10 single points on the same structures for 1099 steps of smaller fragments without spin. Its barriers differed from our DFT code's by a mean 0.004 eV (0.6% of their mean size), and by at most 0.03."], "outcome": "The top is a saddle that was converged on DFT's forces, with a negative curvature along its mode. DFT relaxations from its two sides gave the structures before and after it. Those could stop at 0.05 eV/Å, so either may be a shelf and no true minimum.", "top_above_the_reactants_eV": {"rev-vdW-DF2": 1.57, "r²SCAN+rVV10": 1.73, "optB88-vdW": 1.57, "RPBE": 1.61, "range": "0.16 eV, 10% of their mean size (0.16 eV without RPBE)"}, "reaction_energy_eV": {"rev-vdW-DF2": -0.39, "r²SCAN+rVV10": -0.29, "optB88-vdW": -0.33, "RPBE": -0.02, "range": "0.37 eV, 144% of their mean size (0.10 eV without RPBE)", "signs": "too near zero to tell"}, "rates": {"about": "By transition-state theory, at kT/h over the highest in free energy of the top and the two sides, with no tunnelling, diffusion or count of equivalent paths. Where two fragments meet, a constant is per site, and is to be multiplied by both coverages. The adsorbate's atoms vibrate harmonically on a rigid slab, with imaginary modes and those under 50 cm⁻¹ raised to that, which understates the entropy of what is loosely bound.", "°C": [200, 300, 400], "forward": {"rev-vdW-DF2_zero_point_change_to_the_top_eV": -0.09, "rev-vdW-DF2_prefactor_over_the_top_at_300_°C_per_s": "8.2e+12", "log10_rate_constant_per_s": {"rev-vdW-DF2": [-3.0, -0.1, 1.9], "r²SCAN+rVV10": [-4.7, -1.5, 0.7], "optB88-vdW": [-3.0, -0.1, 1.9], "RPBE": [-3.3, -0.4, 1.6], "range": [1.7, 1.4, 1.2], "range_without_RPBE": [1.7, 1.4, 1.2]}}, "backward": {"rev-vdW-DF2_zero_point_change_to_the_top_eV": -0.04, "rev-vdW-DF2_prefactor_over_the_top_at_300_°C_per_s": "1.3e+14", "log10_rate_constant_per_s": {"rev-vdW-DF2": [-6.5, -2.8, -0.2], "r²SCAN+rVV10": [-7.2, -3.4, -0.7], "optB88-vdW": [-5.8, -2.2, 0.3], "RPBE": [-2.9, 0.2, 2.3], "range": [4.3, 3.6, 3.0], "range_without_RPBE": [1.4, 1.2, 1.0]}}}, "in_rev-vdW-DF2": {"apart": {"SiF2CH3*": "Si to 3 Ti; F to 1 Ti (×2)", "CH3*": "C to 3 Ti", "SiF2*": "F to 1 Ti (×2); Si to 3 Ti"}, "along_the_path": {"before": {"eV_against_the_top_on_the_structures_mesh": -1.58, "parting_C1–Si5_Å": 1.88, "bonded": "Si to 3 Ti; F to 1 Ti (×2)"}, "top": {"eV_against_the_top_on_the_structures_mesh": 0.0, "parting_C1–Si5_Å": 3.38, "bonded": "C to 1 Ti; Si to 3 Ti; F to 1 Ti"}, "after": {"eV_against_the_top_on_the_structures_mesh": -0.22, "parting_C1–Si5_Å": 3.82, "bonded": "C to 1 Si and 1 Ti; H to 1 Ti; Si to 3 Ti; F to 1 Ti"}}, "at_the_top": {"bonds_to_the_slab_Å": {"C1–Ti(s)": [2.14], "Si5–Ti(s)": [2.4, 2.74, 3.05], "F7–Ti(s)": [2.14]}, "own_bonds_Å": {"C1–H2": 1.1, "C1–H3": 1.1, "C1–H4": 1.11, "Si5–F6": 1.61, "Si5–F7": 1.73}, "bader_charge_e": -1.17, "bader_charges_e": {"C1": -0.46, "H2": 0.01, "H3": 0.01, "H4": -0.0, "Si5": 0.98, "F6": -0.85, "F7": -0.86}, "work_function_eV": {"clean": 4.54, "with_it": 4.89}, "d_band_centre_of_the_bonded_atoms_when_clean_eV": 0.95, "moment_of_the_cell_μB": {"clean": 2.07, "with_it": 1.16}, "largest_move_of_a_slab_atom_Å": 0.32, "wavenumbers_cm-1": "69i 80 96 122 137 160 177 206 234 286 373 387 521 568 824 1096 1334 1369 2856 2956 3010", "structure_Å": "C1 0.00 0.00 2.08; H2 -0.97 0.30 2.51; H3 0.23 -1.01 2.45; H4 0.80 0.67 2.47; Si5 -0.34 3.35 1.82; F6 -0.56 2.92 3.36; F7 1.33 3.78 2.03; Ti(s) -0.06 0.85 0.11; Ti(s) -1.60 3.61 -0.20; Ti(s) 1.61 3.65 -0.08"}}, "doubts": ["Some of these results are doubtful; see the notes after them."], "notes_on_the_results": {"doubts": ["SiF2CH3* has no spin in r²SCAN+rVV10, which would make the slab a stronger magnet. Its energy includes rev-vdW-DF2's change with spin less the clean slab's, of -0.01 eV.", "SiF2CH3* had the program's warning on its electronic state: unconfirmed state.", "CH3* has no spin in r²SCAN+rVV10, which would make the slab a stronger magnet. Its energy includes rev-vdW-DF2's change with spin less the clean slab's, of -0.03 eV.", "CH3* had the program's warning on its electronic state: unconfirmed state.", "SiF2* has no spin in r²SCAN+rVV10, which would make the slab a stronger magnet. Its energy includes rev-vdW-DF2's change with spin less the clean slab's, of -0.01 eV.", "SiF2* had the program's warning on its electronic state: unconfirmed state.", "The top has no spin in r²SCAN+rVV10, which would make the slab a stronger magnet. Its energy includes rev-vdW-DF2's change with spin less the clean slab's, of -0.01 eV.", "The top had the program's warning on its electronic state: unconfirmed state."]}, "run_times": ["a search for a fragment's poses with the learned potential PET-MAD (97 atoms): 819 s on 16 vCPUs (Intel Xeon).", "a search for a step's saddles with the learned potential PET-MAD (97 atoms): 1,239 s on 16 vCPUs (Intel Xeon).", "rev-vdW-DF2 search for a saddle and its ends in our DFT code, with the learned potential PET-MAD choosing the steps, 2 runs (97 atoms): 2,372 to 12,747 s each on 16 vCPUs (AMD EPYC).", "rev-vdW-DF2 relaxation of a slab in our DFT code (90 atoms): 360 s on 16 vCPUs (AMD EPYC).", "rev-vdW-DF2 single point on a slab in our DFT code, with a search for lower electronic states, 5 runs (90 to 97 atoms): 38 to 9,352 s each on 16 vCPUs (AMD EPYC, Intel Xeon).", "r²SCAN+rVV10 single point on a slab in our DFT code, with a search for lower electronic states, 2 runs (90 to 97 atoms): 289 to 334 s each on 16 vCPUs (Intel Xeon).", "optB88-vdW single point on a slab in our DFT code, with a search for lower electronic states, 2 runs (90 to 97 atoms): 889 to 1,574 s each on 16 vCPUs (AMD EPYC).", "RPBE single point on a slab in our DFT code, with a search for lower electronic states, 2 runs (90 to 97 atoms): 1,175 to 1,618 s each on 16 vCPUs (AMD EPYC, Intel Xeon).", "searches for saddles and their ends with a learned potential, and not DFT (97 atoms): 26 s on one shared H100.", "rev-vdW-DF2 force constants of an adsorbate by finite differences in our DFT code, 2 runs (97 atoms): 946 to 1,442 s each on 16 vCPUs (Intel Xeon)."]}